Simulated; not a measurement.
{"formula": "MgV4O4(PO4)4", "space_group": "P-1", "property": "electric field gradients and quadrupole couplings", "method": {"name": "r²SCAN+U (U = 1 eV on V)", "program": "dft", "known_error": "In our tests on 74 crystals, none a known magnet or with a U, 83 quadrupole couplings lay typically 10% from the measured ones, but small ones can be far off, and in four salts with nearly degenerate d orbitals Fe's Mössbauer splittings were mostly 1.6 to 3 times too large."}, "notes": ["The gradients are for atoms at rest. Vzz is the tensor's principal value of largest size. A coupling is the size of eQVzz/h, for the isotope's tabulated quadrupole moment Q (Stone, IAEA, INDC(NDS)-0833, 2021). A site's number counts its element's sites in the structure's order.", "The gradients are those of the magnetic state, whose order, uneven filling of the orbitals or slight distortion can give a site a gradient or an asymmetry that the structure's symmetry forbids. Where it makes a site's atoms differ, the largest is given. An NQR line leaves out the hyperfine field of that order, which would split it.", "The remaining notes are on the crystal's structure and ground state.", "r²SCAN+U can choose the wrong magnetic order, or give one to a crystal that really has none.", "A U can give moments to a compound with one d electron that really has none, as it does the metal SrVO₃, and VO₂, whose ions really pair."], "caution": "Some of these results are doubtful; see the notes after them.", "values": {"sites": {"Mg": {"Vzz_1e21_V_per_m2": 1.32, "asymmetry": 0.59, "isotope": "25Mg", "quadrupole_coupling_size_MHz": 6.35, "highest_NQR_line_MHz": 1.8}, "V1": {"Vzz_1e21_V_per_m2": -6.08, "asymmetry": 0.49, "Vzz_axis": "towards a neighbouring O", "isotope": "51V", "quadrupole_coupling_size_MHz": 7.64, "highest_NQR_line_MHz": 1.6}, "V2": {"Vzz_1e21_V_per_m2": -10.6, "asymmetry": 0.36, "Vzz_axis": "towards a neighbouring O", "isotope": "51V", "quadrupole_coupling_size_MHz": 13.3, "highest_NQR_line_MHz": 2.81}, "V3": {"Vzz_1e21_V_per_m2": 4.4, "asymmetry": 0.87, "Vzz_axis": "at 51° to its shortest bond (to O)", "isotope": "51V", "quadrupole_coupling_size_MHz": 5.53, "highest_NQR_line_MHz": 1.09}, "P1": {"Vzz_1e21_V_per_m2": -1.25, "asymmetry": 0.48}, "P2": {"Vzz_1e21_V_per_m2": -1.11, "asymmetry": 0.36}, "O1": {"Vzz_1e21_V_per_m2": 9.55, "asymmetry": 0.1, "isotope": "17O", "quadrupole_coupling_size_MHz": 5.91, "highest_NQR_line_MHz": 1.77}, "O2": {"Vzz_1e21_V_per_m2": 9.28, "asymmetry": 0.13, "isotope": "17O", "quadrupole_coupling_size_MHz": 5.74, "highest_NQR_line_MHz": 1.72}, "O3": {"Vzz_1e21_V_per_m2": 2.69, "asymmetry": 0.46, "isotope": "17O", "quadrupole_coupling_size_MHz": 1.66, "highest_NQR_line_MHz": 0.481}, "O4": {"Vzz_1e21_V_per_m2": 9.41, "asymmetry": 0.27, "isotope": "17O", "quadrupole_coupling_size_MHz": 5.82, "highest_NQR_line_MHz": 1.72}, "O5": {"Vzz_1e21_V_per_m2": 9.5, "asymmetry": 0.58, "isotope": "17O", "quadrupole_coupling_size_MHz": 5.88, "highest_NQR_line_MHz": 1.67}, "O6": {"Vzz_1e21_V_per_m2": 1.79, "asymmetry": 0.48, "isotope": "17O", "quadrupole_coupling_size_MHz": 1.11, "highest_NQR_line_MHz": 0.319}, "O7": {"Vzz_1e21_V_per_m2": 10.0, "asymmetry": 0.35, "isotope": "17O", "quadrupole_coupling_size_MHz": 6.2, "highest_NQR_line_MHz": 1.82}, "O8": {"Vzz_1e21_V_per_m2": 9.51, "asymmetry": 0.13, "isotope": "17O", "quadrupole_coupling_size_MHz": 5.88, "highest_NQR_line_MHz": 1.76}, "O9": {"Vzz_1e21_V_per_m2": 10.7, "asymmetry": 0.1, "isotope": "17O", "quadrupole_coupling_size_MHz": 6.63, "highest_NQR_line_MHz": 1.99}, "O10": {"Vzz_1e21_V_per_m2": 9.51, "asymmetry": 0.17, "isotope": "17O", "quadrupole_coupling_size_MHz": 5.89, "highest_NQR_line_MHz": 1.76}}}, "structure": {"cell": {"a": 5.15, "b": 7.225, "c": 10.042, "alpha": 99.47, "beta": 104.2, "gamma": 109.72}, "sites": [["Mg", "1a", 0, 0, 0], ["V", "1b", 0, 0, 0.5], ["V", "1c", 0, 0.5, 0], ["V", "2i", 0.2123, 0.2712, 0.2709], ["P", "2i", 0.1399, 0.4408, 0.7076], ["P", "2i", 0.4606, 0.0566, 0.7951], ["O", "2i", 0.0187, 0.785, 0.375], ["O", "2i", 0.0449, 0.4444, 0.3446], ["O", "2i", 0.1023, 0.3192, 0.0818], ["O", "2i", 0.1949, 0.4587, 0.8674], ["O", "2i", 0.1937, 0.9793, 0.8447], ["O", "2i", 0.2109, 0.1686, 0.4153], ["O", "2i", 0.351, 0.0682, 0.1727], ["O", "2i", 0.3503, 0.027, 0.6332], ["O", "2i", 0.3547, 0.718, 0.1279], ["O", "2i", 0.4287, 0.5198, 0.6766]], "relaxed_in": "r²SCAN+U (U = 1 eV on V)", "starting_structure": "a calculated one from the Alexandria database"}, "ground_state": {"method": "r²SCAN+U", "program": "dft", "energy_above_hull_meV_per_atom": 62, "magnetic_order": "ferromagnetic", "kind_of_order_is_decided_in_this_method": false}, "notes_on_the_results": {"notes": ["By Löwdin's projections, V1's d orbitals hold 3.04 electrons, and dxy + dx²−y² − (dxz + dyz)/2 − dz² is −0.13, with z along the axis of Vzz; V2's d orbitals hold 3.04 electrons, and dxy + dx²−y² − (dxz + dyz)/2 − dz² is −0.22, with z along the axis of Vzz; V3's d orbitals hold 3.12 electrons, and dxy + dx²−y² − (dxz + dyz)/2 − dz² is +0.33, with z along the axis of Vzz. These counts move charge from anions to cations, so they compare only between sites with like neighbours, and to about 0.03 electron. A positive imbalance makes Vzz more positive, but uneven p orbitals, which aren't counted, often outweigh it.", "Where the asymmetry is near 1, Vzz's sign and axis say little.", "The remaining notes are on the crystal's structure and ground state.", "The magnetic order is undecided, since the lowest states are too close to rank with confidence.", "The electrons with a U may settle in several states, and this is the lowest that a search found in this cell."]}, "run_times": {"this_property": ["r²SCAN+U single point with electric field gradients (29 atoms, 120 k-points, spin-polarised): 64 s on 16 vCPUs (AMD EPYC).", "r²SCAN+U single point (29 atoms, 120 k-points, spin-polarised): 99 s on 16 vCPUs (AMD EPYC).", "Together these used 43 vCPU-minutes."]}}